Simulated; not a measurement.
{"formula": "LiCaPuF8", "space_group": "C2", "property": "Bader charges", "method": {"name": "r²SCAN+U (U = 1 eV on Pu), with Bader's analysis of the density", "program": "our DFT code", "known_error": "In our tests on over 100 crystals, our DFT code's and VASP's mean charges of an element differed by 0.01 e in the median, and by about 0.3 e at most, in perchlorates, where our DFT code's match a calculation with all the electrons."}, "notes": ["Sites are numbered by element in the order of the structure's list, and are given only where an element's atoms differ by 0.05 e or more.", "A Bader charge is not an oxidation state: in a salt it's usually smaller, and in an alloy it also counts how the atoms share the space.", "Our own script averages the atoms' charges, and gives any maximum of the density on a bond between two like atoms of a non-metal or metalloid to those atoms.", "The values leave out spin–orbit coupling.", "The remaining notes are on the crystal's structure and ground state.", "An order of f orbitals can distort a crystal far more here than it really does.", "With spin–orbit coupling a gap in r²SCAN+U is usually too narrow, so it needn't be nearer the real one than the gap without.", "r²SCAN+U can choose the wrong magnetic order, or give one to a crystal that really has none."], "caution": "The crystal's structure or ground state is in some doubt; see the notes after the results.", "structure": {"cell": {"a": 6.713, "b": 10.805, "c": 4.994, "beta": 127.78}, "sites": [["Li", "2a", 0, 0, 0], ["Ca", "2b", 0, 0.7003, 0.5], ["Pu", "2a", 0, 0.4381, 0], ["F", "4c", 0.1291, 0.2894, 0.3442], ["F", "4c", 0.1494, 0.8716, 0.8872], ["F", "4c", 0.2171, 0.5255, 0.5001], ["F", "4c", 0.2168, 0.5961, 0.0029]], "relaxed_in": "r²SCAN+U (U = 1 eV on Pu)", "starting_structure": "a calculated one, made by putting other elements into a structure from the Materials Project or the Crystallography Open Database and relaxing it with the learned potential PET-OMat"}, "values": {"mean_charges_e": {"Li": 0.93, "Ca": 1.71, "Pu": 3.02, "F": -0.71}, "charges_of_unlike_sites_e": {"F1": -0.65, "F2": -0.72, "F3": -0.72, "F4": -0.73}, "mean_basin_volumes_Å3": {"Li": 3.2, "Ca": 11.4, "Pu": 13.4, "F": 14.4}}, "ground_state": {"method": "r²SCAN+U", "program": "our DFT code", "energy_above_hull_meV_per_atom": 50, "magnetic_order": "ferromagnetic", "kind_of_order_is_decided_in_this_method": false}, "notes_on_the_results": {"notes": ["The remaining notes are on the crystal's structure and ground state.", "The crystal's relaxation moved far from the starting structure.", "The crystal's relaxation began in space group I-4 with 11 atoms in the primitive cell, and didn't keep that symmetry.", "The ground state's moments on plutonium are the spins alone, without the orbital moments that spin–orbit coupling brings. The real moments on plutonium, and their order, may be quite different, or they may vanish.", "The magnetic order is undecided, since the lowest states are too close to rank with confidence.", "The gap depends on the order: in r²SCAN+U and on the same k-points, another state, with opposed spins and no net moment, has a gap that is 0.07 eV wider."]}, "run_times": {"this_property": ["Our DFT code, r²SCAN+U single point with Bader charges (11 atoms, 288 k-points, spin-polarised): 64 s on 16 vCPUs (Intel Xeon)."]}}